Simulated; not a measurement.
{"kind": "a ferroelectric domain wall in a random alloy", "material": "Zn₀.₉₁₇Mg₀.₀₈₃O", "phase": "wurtzite (P6₃mc), whose non-polar parent has flat hexagonal layers. That phase is assumed, and needn't be the stable one, nor switch in practice", "condition": "on its own relaxed lattice", "wall": "180° wall on (10-10), the zigzag inversion boundary IDB*", "method": "Plane-wave PAW DFT at 0 K, with no applied field and no zero-point energy, in the DFT code, whose builds are named with the runs below. The main method is r²SCAN+rVV10, on whose forces the structures were relaxed. The periodic cell has 216 sites and two walls, and is 25 Å long. It holds one random arrangement (number 1), with the guests spread evenly over the planes, and its lattice is the single domain's, relaxed in the host's shape. The wall's energy is the mean of four walls, from two cells in which the domains have changed places, so that the alloy's local preference for either domain cancels. One wall was then put at four places, 2.8 Å apart, which climbing elastic bands join, with the wall held flat, so that all the rows of atoms in one plane reverse together. A wall that moves row by row meets lower barriers. The learned potential PET-MAD proposed starts and steps. It relaxed 6 shaken copies of each single domain, 11 of each place of the wall and several starting paths for each band, and DFT tried the lowest. A copy of a single domain in which a row had reversed wasn't counted, though in a rich alloy one can be lower. The values in r²SCAN, PBEsol, LDA and HSE06 are single points on the main method's structures, stretched as each one's lattice of the pure host is, which tend to agree better than separate relaxations would. In a rich alloy the pure host's stretch leaves the other methods under stress. The DFT code's energies are on a shifted 2×2×1 k-mesh, at a cutoff of 540 eV (510 in HSE06). Its search for lower electronic states was on for each of those points, which were closed shells, without spin.", "numerical_checks": "One arrangement in a small cell is only a sample. Along one series of AlScN the wall's energy strayed from a smooth trend by up to about 20%. Barriers hold only for the cell that is named, since in AlN eight lone defects' effects on one changed by 100% of their mean size, on average, in a cell of twice the area.", "series": ["The 180° wall on (10-10), the zigzag inversion boundary IDB*, in ZnO alloyed with Mg, in arrangement 1, changing the share of its Zn that is replaced", "The 180° wall on (10-10), the zigzag inversion boundary IDB*, in ZnO with about 8% of its Zn replaced, in arrangement 1, changing the guests"], "lab_check": "No measured barrier or binding energy was found, nor any directly measured wall energy, so those are unchecked. The main method met five of six marks on walls' structure and gap, which were set beforehand. At GaN's (10-10) wall one domain's Ga layers lie 7.5 pm along c from the other's N layers, against a measured 8 ± 1 (7% less), and the wall expands by 4.7 pm, against 0 ± 4, which is the miss (1.7% of the planes' spacing; Labat et al., doi:10.1021/acsnano.5b03857). That plane is lower than (11-20), as is seen. The gap there is unchanged within 0.4%, where luminescence suggests a fall of 0.55% (arXiv:1607.04036). That met its mark only barely, so small changes of a gap shouldn't be trusted. In GaN with 31% Sc, the steps between facing columns are 2% larger for the metals, and 15% smaller for N, than those imaged in a film that its authors modelled at that share (arXiv:2312.08645).", "wall_energy_mJ_per_m2": {"r²SCAN+rVV10": 182, "r²SCAN": 166, "PBEsol": 160, "LDA": 185, "HSE06": 144}, "mean_barrier_of_the_three_steps_in_both_directions_mJ_per_m2": {"r²SCAN+rVV10": 237, "r²SCAN": 232, "PBEsol": 230, "LDA": 257, "HSE06": 230}, "agreement": "The methods agree on the sign of the wall's energy, and span 22% of the largest value. The methods agree on the sign of the mean barrier to one step of the wall, and span 11% of the largest value.", "frame": "The wall lies in the xy plane, with the domain A above it and B below, and a step moves it upwards, so that B grows. From the non-polar parent, A's cations are shifted against its anions towards +x, and B's towards −x, and at a 90° wall both towards +z as well. A row is a line of atoms along x.", "steps": [{"band": 1, "cations_in_the_rows_that_reverse": {"Zn": 11, "Mg": 1}, "barrier_upwards_and_downwards_eV": {"r²SCAN+rVV10": [1.504, 1.488], "r²SCAN": [1.481, 1.465], "PBEsol": [1.459, 1.449], "LDA": [1.583, 1.579], "HSE06": [1.47, 1.456]}}, {"band": 2, "cations_in_the_rows_that_reverse": {"Zn": 11, "Mg": 1}, "barrier_upwards_and_downwards_eV": {"r²SCAN+rVV10": [1.481, 1.482], "r²SCAN": [1.46, 1.462], "PBEsol": [1.443, 1.445], "LDA": [1.572, 1.573], "HSE06": [1.453, 1.455]}}, {"band": 3, "cations_in_the_rows_that_reverse": {"Zn": 11, "Mg": 1}, "barrier_upwards_and_downwards_eV": {"r²SCAN+rVV10": [1.481, 1.491], "r²SCAN": [1.46, 1.47], "PBEsol": [1.444, 1.455], "LDA": [1.573, 1.585], "HSE06": [1.453, 1.463]}}], "in_r²SCAN+rVV10": {"lattice_Å": {"a": 3.229, "c": 5.187}, "shift_between_the_domains_as_a_share_of_the_pure_host's": 0.992, "wall's_area_in_the_cell_Å2": 100.5, "pure_host's_wall_energy_mJ_per_m2": 185, "bonds_and_charges": {"about": "An ion's neighbours are the counter-ions within 1.27 times the mean of its three shortest bonds.", "in_a_single_domain": {"Zn": {"ions_by_number_of_neighbours": {"4": 99}, "shortest_mean_longest_bond_Å": [1.961, 1.968, 1.979], "least_and_most_Bader_charge": [1.28, 1.29]}, "O": {"least_and_most_Bader_charge": [-1.49, -1.29]}, "Mg": {"ions_by_number_of_neighbours": {"4": 9}, "shortest_mean_longest_bond_Å": [1.953, 1.958, 1.967], "least_and_most_Bader_charge": [1.74, 1.74]}}, "within_2.9_Å_of_the_walls": {"Zn": {"ions_by_number_of_neighbours": {"4": 44}, "shortest_mean_longest_bond_Å": [1.942, 1.966, 2.035], "least_and_most_Bader_charge": [1.28, 1.29]}, "O": {"least_and_most_Bader_charge": [-1.4, -1.29]}, "Mg": {"ions_by_number_of_neighbours": {"4": 4}, "shortest_mean_longest_bond_Å": [1.94, 1.958, 1.996], "least_and_most_Bader_charge": [1.74, 1.74]}}}}, "gap_on_the_k-mesh,_which_misses_Γ,_in_a_single_domain_and_with_the_walls_eV": {"r²SCAN+rVV10": [2.14, 2.16], "HSE06": [3.39, 3.41]}, "structure_in_r²SCAN+rVV10": {"about": "The atoms within 2.9 Å of the plane where the domains were joined, in Å.", "cell": [[10.375, 0.0, 0.0], [0.0, 9.686, 0.0], [0.0, 1.617, 25.292]], "atoms": ["Zn -0.264 6.445 -1.887", "O 2.952 6.462 -1.898", "Zn -0.262 0.010 -1.886", "O 2.951 -0.007 -1.887", "Zn -0.255 3.228 -1.879", "O 2.958 3.228 -1.894", "Zn 4.930 6.462 -1.875", "O 8.138 6.458 -1.893", "Zn 4.929 -0.005 -1.874", "O 8.139 -0.003 -1.893", "Zn 4.933 3.227 -1.874", "O 8.143 3.227 -1.899", "Zn 2.340 8.065 -0.980", "O 0.305 8.070 -0.963", "Zn 2.368 1.617 -0.978", "O 0.340 1.615 -0.967", "Zn 2.368 4.845 -0.986", "O 0.342 4.841 -0.967", "Mg 7.559 8.071 -0.972", "O 5.564 8.071 -0.973", "Zn 7.556 1.614 -0.988", "O 5.526 1.611 -0.964", "Zn 7.552 4.841 -0.990", "O 5.523 4.844 -0.967", "Zn 0.376 8.064 1.002", "O 2.401 8.078 0.979", "Zn 0.385 1.618 0.995", "O 2.412 1.605 0.982", "Zn 0.382 4.843 0.996", "O 2.410 4.843 0.977", "Zn 5.590 8.077 0.997", "O 7.618 8.074 0.982", "Zn 5.578 1.609 1.000", "O 7.601 1.609 0.979", "Zn 5.567 4.840 0.994", "O 7.595 4.841 0.976", "Mg 3.003 9.682 1.889", "O -0.192 9.688 1.918", "Zn 3.000 3.226 1.882", "O -0.208 3.229 1.910", "Zn 3.001 6.461 1.879", "O -0.208 6.451 1.917", "Zn 8.202 9.688 1.904", "O 4.965 9.682 1.904", "Zn 8.192 3.228 1.887", "O 4.979 3.226 1.907", "Zn 8.188 6.452 1.898", "O 4.980 6.461 1.900"]}, "run_times": ["r²SCAN+rVV10 relaxation of the unit cell, with starts or steps proposed by the learned potential PET-MAD, and its Berry phases (4 atoms): 22 s on 8 vCPUs (AMD EPYC).", "r²SCAN+rVV10 relaxations and elastic bands of a clean wall in the DFT code, with starts or steps proposed by the learned potential PET-MAD (36 atoms): 310 s on 8 vCPUs (AMD EPYC).", "r²SCAN+rVV10 single points, with a search for lower electronic states (36 atoms): 49 s on 8 vCPUs (AMD EPYC).", "r²SCAN+rVV10 relaxations of the alloy's two single domains, in the DFT code, with starts or steps proposed by the learned potential PET-MAD (216 atoms): 183 s on 16 vCPUs (AMD EPYC).", "r²SCAN+rVV10 relaxations of the alloy with the wall at one place, in the DFT code, with starts or steps proposed by the learned potential PET-MAD, 5 runs (216 atoms): 113 to 175 s each on 16 vCPUs (AMD EPYC).", "r²SCAN+rVV10 elastic bands of one step of the wall, in the DFT code, with starts or steps proposed by the learned potential PET-MAD, 3 runs (216 atoms): 973 to 1,782 s each on 16 vCPUs (AMD EPYC).", "r²SCAN+rVV10 single points, with a search for lower electronic states (216 atoms): 724 s on 16 vCPUs (AMD EPYC).", "r²SCAN relaxation of the unit cell, with starts or steps proposed by the learned potential PET-MAD, and its Berry phases (4 atoms): 23 s on 8 vCPUs (AMD EPYC).", "r²SCAN single points, with a search for lower electronic states (216 atoms): 661 s on 16 vCPUs (AMD EPYC).", "PBEsol relaxation of the unit cell, with starts or steps proposed by the learned potential PET-MAD, and its Berry phases (4 atoms): 19 s on 8 vCPUs (AMD EPYC).", "PBEsol single points, with a search for lower electronic states (216 atoms): 505 s on 16 vCPUs (AMD EPYC).", "LDA relaxation of the unit cell, with starts or steps proposed by the learned potential PET-MAD, and its Berry phases (4 atoms): 22 s on 8 vCPUs (AMD EPYC).", "LDA single points, with a search for lower electronic states (216 atoms): 1,046 s on 16 vCPUs (Intel Xeon).", "HSE06 relaxation of the unit cell, with starts or steps proposed by the learned potential PET-MAD (4 atoms): 25 s on 8 vCPUs (AMD EPYC).", "HSE06 single points, with a search for lower electronic states (216 atoms): 235 s on one H200."]}